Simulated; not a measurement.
{"formula": "WF5", "space_group": "C2/c", "property": "effective masses", "method": {"name": "r²SCAN+U+rVV10 without spin–orbit coupling or phonons, as the bare bands' conductivity masses, averaged over each edge's carriers at 300 K", "program": "The DFT code and BoltzTraP2 26.3.1"}, "notes": ["A carrier's mass is the harmonic mean over directions.", "The distance to the next band is the least at one k-point, among the states within 0.1 eV of the edge.", "A density-of-states mass is that of one band with both spins which would hold as many carriers.", "Spin–orbit coupling on its heavy atoms can change the masses markedly.", "The moments are held in their order, which a real crystal may have lost at 300 K. Another order, even of nearly the same energy, can halve or double a heavy mass.", "Values are capped at 50 mₑ. A heavier mass is only rough, and the interpolation's noise can make it far too light.", "These masses can depend strongly on the U, and with the same U two codes differed by a quarter in one of our tests. Real carriers in such a crystal may hop as small polarons, which are left out.", "Coordinates of k are in the reciprocal axes of the conventional cell.", "The remaining notes are on the crystal's structure and ground state.", "The magnetic orders were compared without spin–orbit coupling, which is strong on W, and can change which is lowest.", "r²SCAN+U+rVV10 can choose the wrong magnetic order, or give one to a crystal that really has none.", "A U can give moments to a compound with one d electron that really has none, as it does the metal SrVO₃, and VO₂, whose ions really pair."], "caution": "Some of these results are doubtful; see the notes after them.", "values": {"electron_mass_mₑ": 5.1, "electron_masses_by_direction_mₑ": {"along c": 1.7, "along b": "over 50", "normal to the bc plane": "over 50"}, "electron_density_of_states_mass_mₑ": 11, "effective_density_of_conduction_states_at_300_K_per_cm3": 9.4e+20, "conduction_bottom_at": "zone-boundary point k = (0.5, 0.5, 0)", "distance_to_the_next_conduction_band_of_its_spin_eV": 0.49, "distance_to_the_conduction_bottom_of_the_other_spin_eV": 0.48, "hole_mass_mₑ": 7.3, "hole_masses_by_direction_mₑ": {"at 4° from c": 3.4, "along b": 12, "at 4° from the normal to the bc plane": 32}, "hole_density_of_states_mass_mₑ": 8.0, "effective_density_of_valence_states_at_300_K_per_cm3": 5.7e+20, "valence_top_at": "near k = (0.46, 0.03, −0.27)", "distance_to_the_next_valence_band_of_its_spin_eV": 0.0, "distance_to_the_valence_top_of_the_other_spin_eV": "over 3"}, "structure": {"cell": {"a": 9.582, "b": 4.77, "c": 7.531, "beta": 113.71}, "sites": [["W", "4a", 0, 0, 0], ["F", "4e", 0, 0.1538, 0.25], ["F", "8f", 0.0956, 0.3183, 0.9558], ["F", "8f", 0.1934, 0.1394, 0.6391]], "relaxed_in": "r²SCAN+U+rVV10 (U = 3 eV on W)", "starting_structure": "a calculated one from the Materials Project"}, "ground_state": {"method": "r²SCAN+U+rVV10", "program": "dft", "energy_above_hull_meV_per_atom": 56, "magnetic_order": "ferromagnetic", "kind_of_order_is_decided_in_this_method": false}, "notes_on_the_results": {"notes": ["Electrons, whose edge lies at the zone-boundary point k = (0.5, 0.5, 0): 1.74 mₑ along c, 110 along b and 840 normal to the bc plane, with a harmonic mean of 5.12. Their density-of-states mass, that of one band with both spins which would hold as many carriers as all their valleys do, is 11.2 mₑ. At the edge's own wavevector, the next band of its spin lies 0.71 eV higher. Among the states within 0.1 eV of the edge, that vertical distance falls to about 0.49 eV. The other spin's edge lies about 0.48 eV higher.", "Holes, whose edge lies at a point near k = (0.46, 0.03, −0.27): 3.38 mₑ at 4° from c, 11.5 along b and 32.5 at 4° from the normal to the bc plane, with a harmonic mean of 7.26. Their density-of-states mass, that of one band with both spins which would hold as many carriers as all their valleys do, is 8.01 mₑ. At the edge's own wavevector, the next band of its spin lies 0.29 eV lower. Among the states within 0.1 eV of the edge, that vertical distance falls to zero. The other spin's edge lies about 3.13 eV lower.", "HSE06 puts the conduction bottom near k = (1, 0.33, 0), so the electrons' masses may differ from these.", "The remaining notes are on the crystal's structure and ground state.", "The crystal's relaxation moved far from the starting structure.", "Another structure of this formula, one built by analogy with a form of MoF₅, in space group C2/m, lies 53 meV per atom below the crystal.", "The magnetic order is undecided, since the lowest states are too close to rank with confidence.", "The gap depends on the order: in r²SCAN+U+rVV10 and on the same k-points, another state, with opposed spins and no net moment, has a gap that is 0.06 eV wider.", "The gap in r²SCAN+U+rVV10 may be too narrow, but a U on Mo or W can also open a gap in a crystal that is really a metal."], "on_the_method": {"known_error": "We have no test on magnets or on bands as narrow as its electrons' and holes', whose masses depend strongly on the functional and the U, and whose real carriers often hop as small polarons."}}, "run_times": {"this_property": ["r²SCAN+U+rVV10 single point with band energies, 6 runs (12 atoms, 240 k-points, spin-polarised): from 9 s (bands at 1 k-point) to 40 s (bands at 320 k-points) on 16 vCPUs (AMD EPYC), summing to 2.1 min.", "BoltzTraP2, band interpolation and Boltzmann transport (12 atoms, 5 bands, 586 irreducible k-points): 11 s on 4 vCPUs (AMD EPYC).", "Together these used 35 vCPU-minutes."]}}